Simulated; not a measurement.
{"formula": "SnSbF5", "space_group": "Cc", "property": "band gap", "method": {"name": "HSE06, without phonons or spin–orbit coupling, but for the values that name the coupling", "program": "dft"}, "notes": ["The change that spin–orbit coupling makes to the gap is from HSE06 made self-consistent with it.", "Coordinates of k are in the reciprocal axes of the conventional cell."], "caution": "The crystal's structure or ground state is in some doubt; see the notes after the results.", "structure": {"cell": {"a": 7.699, "b": 6.917, "c": 9.104, "beta": 101.02}, "sites": [["Sn", "4a", 0, 0.0091, 0], ["Sb", "4a", -0.0103, 0.5242, 0.7882], ["F", "4a", 0.0809, 0.2272, 0.8633], ["F", "4a", -0.0393, 0.2125, 0.1642], ["F", "4a", 0.1152, 0.4486, 0.6352], ["F", "4a", 0.2395, 0.6439, 0.8765], ["F", "4a", 0.2755, 0.0657, 0.1148]], "relaxed_in": "r²SCAN", "starting_structure": "a calculated one from the Alexandria database"}, "values": {"band_gap_eV": 4.74, "gap_type": "indirect", "valence_top_at": "Γ", "conduction_bottom_at": "zone-boundary point k = (1, 0, 0)", "least_direct_gap_eV": 5.05, "least_direct_gap_at": "zone-boundary point k = (1, 0, 0)", "band_gap_with_spin_orbit_eV": 4.69, "least_direct_gap_with_spin_orbit_eV": 5.0}, "ground_state": {"method": "r²SCAN", "program": "dft", "energy_above_hull_meV_per_atom": 33, "band_gap_eV": 4.11, "band_gap_with_spin_orbit_eV": 4.05, "magnetic_order": "none"}, "notes_on_the_results": {"notes": ["The remaining notes are on the crystal's structure and ground state.", "The crystal's relaxation moved far from the starting structure.", "The crystal lies 33 meV per atom above another structure of this formula, one built by analogy with a form of BaSbF₅, in space group Pbcm."], "on_the_method": {"known_error": "In our tests on ten ionic halides to which it gave 4 to 6 eV, HSE06 was 1.1 to 2.6 eV narrower than the measured band gap."}}, "run_times": {"this_property": ["HSE06 single point with band energies, 2 runs (14 atoms): 8 s (16 k-points, bands at 1 k-point) and 22 s (30 k-points, bands at 6 k-points) on 16 vCPUs (AMD EPYC).", "HSE06+SOC single point with band energies (14 atoms, 16 k-points, bands at 1 k-point): 58 s on 16 vCPUs (AMD EPYC).", "Together these used 23 vCPU-minutes."]}}